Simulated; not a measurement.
{"material": "amorphous Zr₆₁Ti₂₀La₁₂Hf₇ oxide", "family": "amorphous high-κ oxides", "design": {"base": "Zr", "second": "La", "second_percent": 12, "third": "Hf", "third_percent": 7, "fourth": "Ti", "fourth_percent": 20, "nitrogen": 0}, "nominal_atomic_percent": {"Hf": 2.38, "La": 4.08, "O": 65.99, "Ti": 6.8, "Zr": 20.75}, "method": "One cell of this glass, which learned potentials quenched from the melt and DFT then relaxed. One cell's values scatter about the glass's. Springs kept the hot anions from pairing. So fast a quench leaves more disorder than a real glass has, and the composition may really crystallise or unmix. VASP then calculated the cells in r²SCAN+rVV10 at one k-point, without spin. A cell counts as relaxed if no force is over 0.15 eV/Å. A learned potential proposes how the ions follow a strain or a field, and directions in which it slides are pinned. That can leave one cell's modulus a fifth too high. The moduli are Voigt's averages, an upper bound. Neighbours are counted within 1.32 times the cation's usual distance to its three nearest anions, and their means are over the cations. The mean bond length averages each kind of bond's median. The formation energy is from the elements' crystals and molecules, whose runs had their own cutoff and k-meshes, with no correction. The electrons' responses are plain r²SCAN's. The spectrum is of independent electrons on a finer mesh, with the empty bands raised by HSE06's shift. Tauc's line is fitted where α is 30,000 to 200,000 per cm, and no gap is given where it ends well below the cells' lowest transitions. The index is at 633 nm, from ε∞ in a finite field, with that spectrum's dispersion.", "check_against_measurements": {"summary": "Against measurements on dense films and bulk glasses of oxides and oxynitrides, this method's mean error, and its root-mean-square error in a change, were: density 1% low and 5% (45 cases); Young's modulus 18% low and 21% (29 cases); index 1% high and 3% (34 cases); dielectric constant κ 3% low and 37% (76 cases); Tauc gap 13% low and 23% (31 cases, and 1 with no value). Over amorphous materials of all sorts, they were 1% high and 2% for 50 bond lengths, and 1% high and 13% for 53 coordination numbers. No formation energy or thermal conductivity was compared.", "properties": {"density": {"bar": "met", "least_change_taken_as_resolved": "12%"}, "Young's modulus": {"bar": "missed, with an error in a change of 21% (23% among films), against a bar of 11% and 64% for predicting no change", "least_change_taken_as_resolved": "26%"}, "refractive index": {"bar": "missed, with an error in a change of 4.1% among films, against a bar of 3.5% and 19% for predicting no change", "least_change_taken_as_resolved": "7%"}, "dielectric constant κ": {"bar": "missed, with an error in a change of 37% (45% among films), against a bar of 15% and 90% for predicting no change", "least_change_taken_as_resolved": "57%"}, "Tauc gap": {"bar": "missed, with an error in a change of 23%, against a bar of 9% and 39% for predicting no change", "least_change_taken_as_resolved": "26%"}, "mean bond length": {"bar": "missed, with an error in a change of 2.7% among films, against a bar of 2% and 22% for predicting no change", "least_change_taken_as_resolved": "4%"}, "mean coordination number": {"bar": "missed, with an error in a change of 13% (15% among films), against a bar of 10% and 69% for predicting no change", "least_change_taken_as_resolved": "17%"}}}, "known_limit": "In the comparison with measurements, five of nine films with much La or Zr had a calculated κ of 1.6 to 1.8 times the measured one, though two of LaLuO₃ had a third too little. So a rise in κ that comes from adding either may not be real.", "atoms_in_the_cell": {"Hf": 3, "La": 4, "O": 64, "Ti": 6, "Zr": 20}, "density_g_per_cm3": 5.395, "youngs_modulus_gpa": 111.354, "mean_coordination": 6.212, "mean_bond_length_angstrom": 2.14, "formation_energy_ev_per_atom": -3.618, "static_dielectric_constant": 20.463, "refractive_index": 2.121, "tauc_gap_ev": 4.686, "bulk_modulus_gpa": 101.336, "shear_modulus_gpa": 42.28, "electronic_dielectric_constant": 4.341, "hse06_gap_between_levels_at_gamma_ev": 4.902, "failures": [], "structure_from_the_learned_potential": {"cubic_cell_side_angstrom": 10.928, "positions_angstrom": {"Hf": [[0.252, 0.437, 2.614], [8.248, 4.43, 3.336], [7.228, 6.666, 5.929]], "La": [[1.428, 3.627, 2.811], [1.188, 3.409, 8.135], [4.451, 3.816, 10.533], [10.035, 6.802, 8.421]], "O": [[5.559, 2.772, 8.7], [8.536, 8.229, 6.714], [9.331, 0.978, 2.368], [8.098, 3.394, 9.632], [5.063, 1.671, 5.747], [7.668, 7.833, 1.398], [0.439, 1.423, 9.349], [7.047, 10.359, 1.444], [6.342, 1.358, 3.363], [5.852, 5.529, 9.369], [5.106, 8.791, 1.074], [2.556, 5.309, 1.503], [2.941, 0.486, 3.783], [0.594, 1.788, 4.117], [3.997, 6.451, 3.371], [2.393, 1.076, 6.865], [10.011, 9.212, 1.462], [2.635, 8.004, 1.179], [10.493, 7.664, 4.58], [8.255, 5.624, 7.382], [4.332, 3.143, 2.033], [8.321, 6.241, 10.277], [3.446, 3.576, 7.237], [0.313, 10.123, 4.221], [0.115, 4.297, 0.999], [5.837, 7.915, 6.834], [8.682, 0.547, 10.632], [8.572, 10.807, 8.122], [4.882, 9.571, 3.674], [1.523, 10.215, 1.484], [1.23, 9.985, 9.839], [8.629, 6.084, 4.519], [0.412, 7.054, 1.848], [2.427, 4.724, 9.817], [8.424, 9.039, 3.695], [7.02, 10.298, 5.772], [5.956, 0.161, 8.383], [6.234, 1.376, 10.844], [6.274, 4.639, 3.566], [6.789, 8.861, 9.829], [10.632, 4.812, 9.566], [8.199, 2.858, 4.588], [2.531, 8.428, 3.786], [0.923, 7.036, 10.037], [0.244, 5.627, 6.685], [8.061, 3.377, 1.521], [3.709, 3.774, 4.344], [9.865, 8.933, 9.691], [9.01, 5.695, 1.932], [1.257, 1.752, 1.343], [9.186, 0.652, 5.286], [3.012, 2.198, 9.52], [1.386, 5.75, 4.01], [5.51, 5.604, 1.092], [7.534, 2.387, 7.196], [3.529, 6.277, 6.044], [6.21, 7.434, 4.312], [3.736, 10.771, 9.397], [0.212, 9.958, 6.839], [3.891, 0.3, 1.015], [3.37, 9.407, 6.154], [10.513, 2.65, 6.695], [5.971, 4.979, 6.346], [10.283, 4.137, 4.128]], "Ti": [[1.263, 5.434, 10.915], [2.219, 6.861, 2.717], [10.03, 2.364, 5.084], [4.14, 4.618, 5.99], [10.757, 5.847, 5.005], [4.77, 4.912, 2.678]], "Zr": [[7.491, 1.463, 9.096], [6.944, 9.447, 7.535], [9.196, 4.536, 0.125], [1.955, 10.575, 5.557], [6.547, 8.872, 2.854], [3.422, 9.611, 2.23], [4.122, 1.407, 7.906], [7.121, 1.364, 5.492], [10.586, 10.671, 8.645], [5.261, 10.463, 10.635], [0.797, 8.59, 0.373], [6.465, 6.883, 10.778], [4.405, 1.859, 3.777], [6.94, 4.3, 8.102], [7.562, 1.401, 1.646], [9.528, 7.508, 2.7], [9.565, 9.587, 5.334], [2.081, 0.748, 10.635], [8.48, 9.512, 0.141], [4.233, 7.927, 5.095]]}}, "structure_relaxed_by_dft": {"cubic_cell_side_angstrom": 10.917, "positions_angstrom": {"Hf": [[0.247, 0.42, 2.602], [8.255, 4.424, 3.331], [7.231, 6.663, 5.921]], "La": [[1.438, 3.612, 2.812], [1.195, 3.398, 8.13], [4.456, 3.803, 10.532], [10.041, 6.793, 8.399]], "O": [[5.556, 2.764, 8.682], [8.523, 8.204, 6.721], [9.318, 0.984, 2.362], [8.086, 3.39, 9.626], [5.05, 1.654, 5.732], [7.675, 7.835, 1.381], [0.442, 1.428, 9.36], [7.016, 10.35, 1.43], [6.343, 1.351, 3.367], [5.845, 5.516, 9.362], [5.086, 8.775, 1.096], [2.558, 5.302, 1.495], [2.914, 0.467, 3.771], [0.588, 1.773, 4.114], [3.996, 6.439, 3.375], [2.364, 1.081, 6.874], [9.999, 9.232, 1.468], [2.629, 7.993, 1.176], [10.478, 7.658, 4.597], [8.266, 5.601, 7.352], [4.338, 3.136, 2.029], [8.318, 6.239, 10.247], [3.447, 3.567, 7.215], [0.295, 10.105, 4.206], [0.108, 4.294, 1.012], [5.831, 7.902, 6.827], [8.65, 0.553, 10.626], [8.566, 10.791, 8.119], [4.876, 9.577, 3.685], [1.525, 10.206, 1.465], [1.239, 9.976, 9.818], [8.618, 6.092, 4.492], [0.407, 7.063, 1.859], [2.437, 4.709, 9.806], [8.411, 9.037, 3.682], [7.04, 10.27, 5.767], [5.942, 0.159, 8.366], [6.214, 1.398, 10.836], [6.282, 4.642, 3.57], [6.768, 8.856, 9.816], [10.634, 4.807, 9.552], [8.19, 2.86, 4.588], [2.529, 8.405, 3.778], [0.934, 7.021, 10.035], [0.275, 5.616, 6.679], [8.061, 3.382, 1.525], [3.707, 3.76, 4.335], [9.865, 8.924, 9.688], [8.989, 5.703, 1.917], [1.26, 1.748, 1.351], [9.176, 0.657, 5.276], [3.013, 2.201, 9.504], [1.394, 5.741, 4.004], [5.523, 5.603, 1.101], [7.528, 2.39, 7.182], [3.508, 6.27, 6.042], [6.196, 7.429, 4.312], [3.732, 10.771, 9.412], [0.201, 9.939, 6.827], [3.905, 0.315, 1.047], [3.354, 9.411, 6.14], [10.495, 2.618, 6.705], [5.966, 4.985, 6.337], [10.278, 4.138, 4.126]], "Ti": [[1.259, 5.413, 10.893], [2.224, 6.852, 2.698], [10.019, 2.358, 5.082], [4.139, 4.617, 5.973], [10.765, 5.843, 4.996], [4.778, 4.908, 2.681]], "Zr": [[7.472, 1.472, 9.082], [6.929, 9.432, 7.544], [9.183, 4.537, 0.122], [1.926, 10.575, 5.551], [6.526, 8.859, 2.854], [3.413, 9.602, 2.238], [4.119, 1.407, 7.891], [7.11, 1.357, 5.476], [10.582, 10.668, 8.63], [5.264, 10.461, 10.65], [0.785, 8.589, 0.367], [6.453, 6.876, 10.753], [4.397, 1.834, 3.755], [6.942, 4.294, 8.077], [7.549, 1.407, 1.637], [9.509, 7.501, 2.702], [9.535, 9.575, 5.333], [2.081, 0.75, 10.625], [8.466, 9.5, 0.139], [4.227, 7.92, 5.104]]}}, "run_times": ["melt and quench on the learned potential PET-MAD-S 1.6 (with VASP's single points, to correct its pressure), 6 runs (97 to 103 atoms): 7,205 to 9,702 s each on 4 vCPUs (AMD EPYC).", "r²SCAN+rVV10 relaxation in VASP, 6 runs (97 to 103 atoms): 512 to 2,250 s each on 16 vCPUs (AMD EPYC, Intel Xeon).", "r²SCAN response to a field in VASP, 4 runs (97 to 103 atoms): 1,470 to 3,840 s each on 16 vCPUs (AMD EPYC, Intel Xeon).", "r²SCAN+rVV10 force constants in VASP, 4 runs (97 to 103 atoms): 622 to 1,397 s each on 16 vCPUs (AMD EPYC, Intel Xeon).", "r²SCAN+rVV10 elastic constants in VASP, 6 runs (97 to 103 atoms): 1,096 to 3,556 s each on 16 vCPUs (AMD EPYC, Intel Xeon).", "HSE06 levels in VASP, 4 runs (97 to 103 atoms): 227 to 364 s each on 16 vCPUs (AMD EPYC, Intel Xeon).", "r²SCAN optical spectrum in VASP, 4 runs (97 to 103 atoms): 775 to 1,597 s each on 16 vCPUs (AMD EPYC, Intel Xeon)."]}